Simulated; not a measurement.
{"material": "amorphous Sn₆₄W₂₀Al₁₆ oxide", "nominal_atomic_percent": {"Al": 5.13, "O": 67.95, "Sn": 20.51, "W": 6.41}, "how_its_cells_were_made": "The learned potential PET-MAD-S 1.6 cooled 6 melts of about 100 atoms (starting temperature 3300 to 3800 K) at 72 to 85 K/ps, with its pressure corrected to DFT's, to 45% of their starting temperature, and then to 300 K in a few ps. VASP, in r²SCAN+rVV10 without spin, then relaxed each glass's atoms and volume at 0 K. Springs kept the hot anions from pairing. So fast a quench leaves more disorder than a real glass has, and the composition may really crystallise or unmix.", "cell": "Number 4 of 6. One cell's values scatter about the glass's.", "atoms_in_the_cell": {"Al": 4, "O": 67, "Sn": 20, "W": 7}, "structure": {"method": "A learned potential's quench, last relaxed in r²SCAN+rVV10 by our DFT code.", "cubic_cell_side_angstrom": 10.81, "positions_angstrom": {"Al": [[10.12, 0.22, 7.6], [4.03, 0.24, 5.51], [10.78, 7.55, 2.89], [6.43, 0.84, 4.19]], "O": [[4.15, 9.3, 4.86], [7.58, 4.97, 4.11], [4.94, 3.86, 2.8], [4.78, 3.88, 9.96], [4.25, 7.05, 9.76], [5.85, 10.8, 5.79], [4.08, 10.01, 9.85], [3.81, 6.03, 1.6], [10.52, 0.27, 5.79], [2.45, 3.61, 1.43], [0.87, 6.5, 7.78], [6.33, 10.2, 8.41], [3.2, 5.35, 7.52], [0.62, 8.41, 1.43], [6.67, 7.99, 10.05], [8.89, 0.64, 1.95], [8.04, 8.08, 7.45], [7.38, 7.6, 4.94], [2.81, 0.23, 2.16], [2.1, 1.03, 9.5], [10.26, 1.87, 8.38], [1.87, 2.88, 3.88], [0.95, 8.95, 3.64], [9.87, 2.54, 0.4], [5.04, 2.37, 7.51], [10.06, 2.91, 5.64], [0.51, 10.68, 0.57], [5.89, 10.56, 2.86], [9.69, 9.81, 8.89], [7.95, 10.54, 4.19], [9.06, 5.66, 6.54], [2.07, 7.77, 5.67], [8.37, 0.13, 7.01], [6.93, 2.24, 5.36], [4.56, 1.49, 4.27], [4.38, 6.53, 4.67], [6.64, 7.89, 2.21], [9.66, 3.38, 3.02], [7.09, 2.25, 2.91], [1.13, 6.1, 2.5], [4.06, 8.74, 1.38], [3.94, 3.98, 5.14], [3.6, 0.15, 7.29], [1.66, 8.73, 9.63], [8.82, 9.17, 0.49], [8.18, 1.05, 9.86], [6.92, 5.71, 8.63], [9.89, 6.33, 3.91], [7.53, 2.82, 8.27], [0.34, 0.7, 3.15], [6.06, 4.79, 6.38], [8.91, 6.15, 1.35], [9.64, 7.19, 9.6], [9.15, 8.46, 3.01], [6.58, 10.36, 0.51], [10.11, 8.53, 6.03], [1.72, 5.81, 10.46], [2.25, 0.25, 5.09], [7.52, 3.18, 0.55], [9.11, 4.44, 9.55], [6.34, 5.59, 0.69], [5.46, 7.6, 6.93], [1.89, 2.73, 6.69], [1.04, 10.18, 7.59], [1.13, 5.05, 5.34], [3.35, 8.41, 7.71], [4.58, 1.81, 1.19]], "Sn": [[0.77, 1.77, 5.05], [3.43, 2.33, 2.83], [7.14, 6.43, 6.61], [5.61, 3.63, 0.89], [6.64, 1.21, 7.19], [4.73, 10.58, 1.18], [7.72, 9.73, 2.22], [8.01, 6.71, 3.09], [5.83, 4.0, 8.3], [8.09, 6.03, 10.37], [9.8, 4.63, 4.84], [8.21, 9.33, 5.71], [7.77, 9.89, 9.76], [5.18, 8.56, 8.73], [2.42, 6.92, 8.87], [1.04, 9.51, 5.61], [5.26, 7.31, 0.81], [5.96, 3.8, 4.59], [10.62, 8.87, 10.46], [9.92, 7.2, 7.58]], "W": [[8.64, 2.39, 1.94], [1.14, 10.29, 2.19], [9.08, 2.59, 9.53], [2.6, 10.44, 8.7], [2.52, 4.31, 6.16], [3.9, 7.8, 5.73], [2.21, 5.37, 1.31]]}}, "density": {"method": "The volume that VASP's r²SCAN+rVV10 gave after the learned potential's quench.", "known_error": "It was 4% from the measured density (root mean square) in 45 oxide glasses and dense films.", "g_per_cm3": 6.36}, "thermal_conductivity": {"method": "Calculated by the harmonic theory of Allen and Feldman, in r²SCAN+rVV10 without spin, by our plane-wave PAW DFT code. That relaxed the cell's atoms again at its volume, to 0.003 eV/Å, and found its force constants by perturbation theory, at 500 eV and Γ. They were interpolated to 4×4×4 wavevectors, with the long-ranged forces of the Born charges. A mode's diffusivity sums its couplings to the others by the heat flux, and we gave that sum's delta function a Gaussian's standard deviation of 1.2 meV, which is four spacings of the lower half of the modes. The modes have Bose–Einstein statistics, and the structure is frozen at every temperature. Anharmonicity, the long free paths of sound waves, any electrons' heat and a film's interfaces are left out.", "known_error": "It usually reads low, and it failed its check on films. For about 55 bulk oxide glasses at room temperature, it gave a median 0.8 of the measured value, and 0.65 to 1.1 for eight in ten. About a quarter of those were measured as diffusivities, which we multiplied by our own heat capacities. For 19 oxide and nitride films the median was 0.8 too, but that range was 0.5 to 1.6, and it predicted the changes between one laboratory's films no better than assuming none. In–Zn and In–Ga–Zn oxides read 0.45 to 0.75, and no oxide of Hf or Zr could be checked. Other temperatures are nearly unchecked, and the cold values can be much lower still, as Si₃N₄'s was at 100 K.", "at_300_k_w_per_m_k": 0.659, "along_x_y_and_z_at_300_k_w_per_m_k": [0.63, 0.678, 0.669], "by_temperature_w_per_m_k": {"100 K": 0.346, "150 K": 0.464, "200 K": 0.55, "250 K": 0.613, "300 K": 0.659, "400 K": 0.718, "500 K": 0.752, "600 K": 0.772}}, "dielectric_response": {"method": "Perturbation theory in r²SCAN+rVV10 by our DFT code, on a shifted 2×2×2 mesh, with the ions' part from the harmonic modes at Γ. One soft mode can dominate that part in a cell.", "known_error": "These weren't themselves checked against measurements. In 356 oxide cells both constants were a median 2% above those of a method in VASP, whose static constant erred by about 25% against measured oxides. That one was 1.6 to 1.8 times too high for five of nine films with much La or Zr, and only 0.4 to 0.6 of the four highest measured constants, those of Nb₂O₅, SrTa₂O₆, LaLuO₃ and a bismuth borate.", "electronic_dielectric_constant": 3.97, "static_dielectric_constant": 12.6, "mean_born_charges_e": {"Al": 3.32, "O": -1.97, "Sn": 4.23, "W": 4.87}}, "run_times": ["r²SCAN+rVV10 relaxation, perturbation theory with a field and Allen–Feldman sums in our DFT code (98 atoms): 522 s on 16 vCPUs (AMD EPYC)."]}